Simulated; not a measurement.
{"formula": "RhV3Te8", "space_group": "C2/m", "property": "band gap", "method": {"name": "HSE06, without phonons or spin–orbit coupling", "program": "dft", "known_error": "In our tests HSE06 left no gap in two magnets that are measured to have one of about 1 eV or more."}, "notes": ["The calculation keeps the crystal's symmetry, so it could miss a gap that needs orbitals or charges to order, or atoms to pair.", "The remaining notes are on the crystal's structure and ground state.", "r²SCAN+rVV10 can give a metal moments that are too large, or that the real one lacks, and can choose the wrong order."], "caution": "The crystal's structure or ground state is in some doubt; see the notes after the results.", "structure": {"cell": {"a": 12.388, "b": 7.436, "c": 14.075, "beta": 106.42}, "sites": [["Rh", "4i", 0.2249, 0, 0.252], ["V", "4i", 0.262, 0, 0.7498], ["V", "8j", 0.0149, 0.2211, 0.2517], ["Te", "4i", 0.1216, 0, 0.3938], ["Te", "4i", 0.1248, 0, 0.8771], ["Te", "4i", 0.3808, 0, 0.1511], ["Te", "4i", 0.3811, 0, 0.6246], ["Te", "8j", 0.1254, 0.2511, 0.1191], ["Te", "8j", 0.1336, 0.2604, 0.6366]], "relaxed_in": "r²SCAN+rVV10", "starting_structure": "a calculated one from the Alexandria database"}, "values": {"band_gap_eV": 0.0}, "ground_state": {"method": "r²SCAN+rVV10", "program": "dft", "energy_above_hull_meV_per_atom": 88, "band_gap_eV": 0.0, "band_gap_with_spin_orbit_eV": 0.0, "magnetic_order": "antiferromagnetic"}, "notes_on_the_results": {"notes": ["The remaining notes are on the crystal's structure and ground state.", "The crystal's relaxation began in space group R-3m with 12 atoms in the primitive cell, and didn't keep that symmetry.", "Against the structure on which the magnetic orders were first compared, the lowest one's relaxation strains the crystal by up to 2.6% and shifts atoms by up to 0.34 Å."]}, "run_times": {"this_property": ["HSE06 single point with band energies, 2 runs (48 atoms, 6 k-points, bands at 3 k-points, spin-polarised): 2.8 to 3.3 min each on 32 vCPUs (AMD EPYC).", "PBEsol+U single point, 7 runs (48 atoms, 4 k-points, spin-polarised): 29 to 49 s each on 4 vCPUs, summing to 4.8 min.", "PBEsol+U single point (48 atoms, 4 k-points, spin-polarised): 15 s on 16 vCPUs (AMD EPYC).", "PBEsol+U search for the lowest filling of the orbitals (48 atoms, 4 k-points, spin-polarised, light settings): 68 min on 16 vCPUs (AMD EPYC).", "Together these used 22 vCPU-hours."]}}